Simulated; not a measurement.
{"formula": "Rb4EuI6", "space_group": "R-3c", "property": "magnetic ordering temperature, exchange couplings and magnons", "method": {"name": "r²SCAN+U (U = 5.4 eV on Eu) linear response, with a classical Monte Carlo", "program": "The DFT code and UppASD 6.0.2", "known_error": "In our tests its ordering temperature was within a fifth of the measured one for two antiferromagnetic insulators of Eu, but up to nearly twice it for two ferromagnetic ones and for MnF₂, and 14 to 41% too low for 9 of 12 insulators of 3d elements."}, "notes": ["These values belong to the calculated collinear order, which may well not be the real one, and another order would have others.", "In our tests on weakly coupled magnets, this response put near neighbours' couplings up to 3 meV too far in favour of the calculated order, which can be more than europium's whole coupling in a salt.", "The spins are turned slightly, with all the electrons free to relax, and the energy is mapped on E = −Σ J e·e over pairs of unit vectors, so a positive J favours parallel spins.", "The response is on a k-mesh of 27 points, with 232 empty bands and a smearing of 0.05 eV.", "The values leave out spin–orbit coupling.", "The remaining notes are on the crystal's structure and ground state.", "r²SCAN can make the volume of a compound of divalent Eu 5% too small.", "r²SCAN puts europium's filled 4f states too high, so the real gap may be much wider than r²SCAN's.", "With spin–orbit coupling a gap in r²SCAN+rVV10 is usually too narrow, so it needn't be nearer the real one than the gap without.", "r²SCAN+rVV10 can choose the wrong magnetic order, or give one to a crystal that really has none."], "caution": "The crystal's structure or ground state is in some doubt; see the notes after the results.", "values": {"curie_temperature_K": null}, "structure": {"cell": {"a": 14.139, "c": 17.442}, "sites": [["Rb", "6a", 0, 0, 0.25], ["Rb", "18e", 0.3833, 0, 0.25], ["Eu", "6b", 0, 0, 0], ["I", "36f", 0.0342, 0.2, 0.3929]], "relaxed_in": "r²SCAN+rVV10", "starting_structure": "a guess, made by putting other elements into another crystal's structure, and relaxing or resizing it with learned potentials"}, "ground_state": {"method": "r²SCAN+rVV10", "program": "dft", "energy_above_hull_meV_per_atom": 0, "magnetic_order": "ferromagnetic", "kind_of_order_is_decided_in_this_method": false}, "notes_on_the_results": {"notes": ["In this calculation it is an insulator. Its spins are Eu 6.95 μB, with what they induce around them.", "No coupling reaches 0.01 meV, so its spins are as good as free, and there are no values.", "The remaining notes are on the crystal's structure and ground state.", "The magnetic order is undecided, since the lowest states are too close to rank with confidence. The spins lie 8.7 Å or more apart and hardly couple, so they would be paramagnetic at all but the lowest temperatures.", "The ground state's band edges weren't searched for again with spin–orbit coupling, so its gap with that may be too wide."]}, "run_times": {"this_property": ["r²SCAN+U single point (22 atoms, 3×3×3 k-mesh, spin-polarised, light settings): 45 s on 16 vCPUs (AMD EPYC).", "r²SCAN+U single point with exchange couplings (22 atoms, 3×3×3 k-mesh, spin-polarised): 7.5 min on 16 vCPUs (AMD EPYC).", "Together these used 2.2 vCPU-hours."]}}